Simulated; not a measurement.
{"formula": "Y2Co3NiP4", "space_group": "P-4m2", "property": "orbital make-up of the electronic states", "method": {"name": "r²SCAN, with Löwdin's projections of the states", "program": "our DFT code", "known_error": "In our tests on 61 crystals, our DFT code and VASP agreed within 0.05 eV on a centre and 1 point on a share nine times in ten, but another choice of orbitals often changes a share by 10 to 60% of itself, and typically moves a centre by 0.1 eV, or by 0.3 for an early metal's d and 0.7 for a metal's p."}, "notes": ["Our DFT code projects the states on free atoms' orbitals, made orthogonal by Löwdin's method, and our own script averages over energy, so counts and shares are approximate.", "A shell's centre is the mean energy of the middle 80% of its filled states, over all its element's atoms, and its marks are the means around their 10% and 90% points. Its count includes its share of the bonds, so a formally empty shell has one too.", "Energies are from the Fermi level, and states are counted down to −12 eV, or −17 for Y 4d and P 3p. A shell may have gaps between its marks, so its centre is a mean and needn't be a level. Weight in a distant band can pull a mark far out, and the centre too.", "Densities of states are of both spins, and are converged to about 5%, except beside narrow peaks and in dips. Those at the Fermi level are averaged over about 0.1 eV, so beside a steep edge they take in its tail.", "The rest of the states lies in shells that aren't named, such as most elements' outer s, or in no orbital, as between the atoms. Most metals' empty p shells aren't projected on, so their neighbours' counts and shares take in part of that weight.", "The d shell of Y is wide enough to take in part of the neighbours' states, so its weight in the filled states and at the Fermi level can be too high.", "The remaining notes are on the crystal's structure and ground state.", "r²SCAN puts the magnetic metals Cr, Fe and Co too low in energy beside many of their compounds, so one that has been made can seem unstable, most of all where that element is among its competing phases.", "r²SCAN can give a metal moments that are too large, or that the real one lacks, and can choose the wrong order."], "values": {"filled_shells": {"Y 4d": {"electrons_per_atom": 2.3, "centre_eV": null, "lower_mark_eV": null, "upper_mark_eV": -0.6}, "Co 3d": {"electrons_per_atom": 8.0, "centre_eV": -2.22, "lower_mark_eV": -4.8, "upper_mark_eV": -0.8}, "Ni 3d": {"electrons_per_atom": 8.9, "centre_eV": -2.39, "lower_mark_eV": -4.5, "upper_mark_eV": -1.1}, "P 3p": {"electrons_per_atom": 3.7, "centre_eV": -4.77, "lower_mark_eV": -7.1, "upper_mark_eV": -1.6}}, "states_at_the_fermi_level_per_eV_per_atom": 0.32, "mean_states_per_eV_per_atom_in_ranges_from_the_fermi_level": {"−1.5 to 0 eV": 0.8, "−0.3 to 0 eV": 0.37, "0 to 0.3 eV": 0.3, "0 to 1.5 eV": 0.34}, "shares_at_the_fermi_level_percent": {"Co 3d": 39, "P 3p": 22, "Y 4d": 20, "Ni 3d": 9, "the rest": 10}, "states_at_the_fermi_level_per_eV_per_atom_of_its_element": {"Y 4d": 0.33, "Co 3d": 0.42, "Ni 3d": 0.28, "P 3p": 0.18}}, "structure": {"cell": {"a": 3.913, "c": 9.052}, "sites": [["Y", "2g", 0, 0.5, 0.2559], ["Co", "1a", 0, 0, 0], ["Co", "2g", 0, 0.5, 0.6116], ["Ni", "1b", 0.5, 0.5, 0], ["P", "1c", 0.5, 0.5, 0.5], ["P", "1d", 0, 0, 0.5], ["P", "2g", 0, 0.5, 0.8612]], "relaxed_in": "r²SCAN", "starting_structure": "a calculated one from the Alexandria database"}, "ground_state": {"method": "r²SCAN", "program": "our DFT code", "energy_above_hull_meV_per_atom": 22, "magnetic_order": "antiferromagnetic"}, "notes_on_the_results": {"notes": ["Part of Y 4d lies far down, among the s bands, which pull its lower mark down to −10.2 eV, and can pull its centre too, which comes out at −3.47 eV, so neither is given as a value.", "Within 1.5 eV of the Fermi level the density of states, per eV and atom and averaged over about 0.1 eV, is highest (1.25) at −1.15 eV. It stays above half of that from −2.73 to −0.68 eV, which reaches beyond those 1.5 eV. Within 1.5 eV of the Fermi level it is lowest (0.27) at +0.30 eV."]}, "run_times": {"this_property": ["Our DFT code, r²SCAN single point with density of states (20 atoms, 243 k-points, 1,156-point k-mesh for the density of states, spin-polarised): 2.5 min on 16 vCPUs (AMD EPYC)."]}}